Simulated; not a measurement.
{"formula": "LiNiMnO4", "space_group": "Imma", "property": "relaxed structure and formation energy", "method": {"name": "r²SCAN+U (U = 2.4 eV on Ni and 1.7 eV on Mn)", "program": "dft", "known_error": "On oxides and halides with a U in our tests, it missed measured formation enthalpies by 0.03 eV per atom and volumes by 1% on average. Its competing phases and elements may have used any of our builds. Put on one zero, their energies agreed within 0.13 meV per atom in nine of ten, but about one magnetic run in fifty ended in another state."}, "notes": ["A learned potential took the relaxation's first steps, and DFT finished it. No distortion of lower symmetry was looked for, except any that an order of spins or orbitals brings, so the crystal may be unstable against one.", "The hull is built from a list of measured and predicted phases of these elements, in the same method. Most of those were relaxed by a learned potential and then loosely by DFT, which in a few left the potential's cell as it was.", "The energies of the metals with a U, and of O₂, F₂ and Cl₂, each have a shift that is fitted to measured formation enthalpies.", "A label such as O1 counts that element's sites, in the structure's order.", "The formation energy is relative to bcc Li, Ni's fitted energy, Mn's fitted energy and O₂'s fitted energy.", "Our list of phases has no other structure of this formula, so none was compared.", "The relaxed crystal is itself among the listed phases, one from the Materials Project.", "In our tests on oxides, the gap in r²SCAN with a U missed measured ones by 0.5 eV on average, and was about as often too wide as too narrow.", "r²SCAN+U can choose the wrong magnetic order, or give one to a crystal that really has none."], "caution": "Some of these results are doubtful; see the notes after them.", "structure": {"cell": {"a": 5.625, "b": 5.666, "c": 8.409}, "sites": [["Li", "4e", 0, 0.25, 0.6341], ["Ni", "4c", 0.25, 0.25, 0.25], ["Mn", "4a", 0, 0, 0], ["O", "8h", 0, 0.0279, 0.2271], ["O", "8i", 0.224, 0.25, -0.0002]], "relaxed_in": "r²SCAN+U (U = 2.4 eV on Ni and 1.7 eV on Mn)", "before_relaxation": {"source": "a calculated one from the Materials Project", "space_group": "Imma", "cell": {"a": 5.739, "b": 5.753, "c": 8.47}, "sites": [["Li", "4e", 0, 0.25, 0.6311], ["Ni", "4c", 0.25, 0.25, 0.25], ["Mn", "4a", 0, 0, 0], ["O", "8h", 0, 0.0286, 0.2291], ["O", "8i", 0.2226, 0.25, 0.0017]]}}, "values": {"formation_energy_eV_per_atom": -1.713, "energy_above_hull_meV_per_atom": 10, "band_gap_eV": 0.42, "gap_is_direct": false, "least_direct_gap_eV": 0.8, "density_g_per_cm3": 4.57, "volume_Å3_per_atom": 9.57, "magnetic_order": "ferromagnetic", "kind_of_order_is_decided_in_this_method": true, "net_moment_μB_per_formula_unit": 4.0, "dimensions_of_bonding": 3, "is_polar": false, "nearest_neighbours_Å": {"Mn–O": 1.9, "Ni–O": 1.9, "Li–O": 1.92}, "neighbours": {"Li": "4 O (2 at 1.92 and 2 at 1.96 Å) [LiO₄ tetrahedron]", "Ni": "6 O (4 at 1.90 and 2 at 2.11 Å) [NiO₆ octahedron, uneven bonds, angles 81 to 99°]", "Mn": "6 O (4 at 1.90 and 2 at 1.92 Å) [MnO₆ octahedron, angles 83 to 97°]", "O1": "2 Ni at 1.90 Å, 1 Mn at 1.92 Å and 1 Li at 1.96 Å", "O2": "2 Mn at 1.90 Å, 1 Li at 1.92 Å and 1 Ni at 2.11 Å"}, "shortest_distances_of_other_pairs_Å": {"Ni–Ni": 2.81, "Mn–Mn": 2.83, "Ni–Mn": 2.9, "Li–Ni": 3.31, "Li–Mn": 3.34, "Li–Li": 3.42}, "lowest_mixture_of_other_formulas": [{"formula": "Li2NiMn3O8", "space_group": "P4_332", "share_of_atoms": 0.667, "formation_energy_eV_per_atom": -1.968, "structure_is_from": "the Materials Project"}, {"formula": "LiNi2O4", "space_group": "P4_332", "share_of_atoms": 0.333, "formation_energy_eV_per_atom": -1.234, "structure_is_from": "the Materials Project"}], "energy_above_that_mixture_meV_per_atom": 10}, "notes_on_the_results": {"notes": ["Through its 4 O, Li shares corners with 6 Ni and 6 Mn. Through its 6 O, Ni shares edges with 2 Ni and 4 Mn, and corners with 6 Li. Through its 6 O, Mn shares edges with 4 Ni and 2 Mn, and corners with 6 Li.", "The gap depends on the magnetic order: on the k-points of the final runs in r²SCAN+U, an order with opposed spins at +4.5 meV per Ni or Mn atom has a gap about 0.3 eV wider than the given order's.", "Occupations of the d shells' natural orbitals, out of 1 for each spin, with U = 1.7 eV on Mn and 2.4 eV on Ni: Ni, majority 1.00 × 3, 0.99, 0.61 and minority 1.00 × 3, 0.33, 0.24; Mn, majority 0.99 × 3, 0.50, 0.49 and minority 0.35, 0.32, 0.12, 0.11, 0.10.", "The electrons with a U may settle in several states, and this is the lowest that a search found in this cell.", "The band gap is indirect, from Γ to a point near k = (0.42, 0.5, 0.48). Both edges of the gap belong to the majority spin. The least direct gap within one spin lies at a point near k = (0.5, 0.31, 0.5). Here k is in the reciprocal axes of the conventional cell."]}, "run_times": {"relaxation_and_ground_state": ["The learned potential PET-OMat, first guess at the structure, which DFT may not use (14 atoms): 7 s on 4 vCPUs (AMD EPYC).", "r²SCAN+U single point, 45 runs: from 6 s (14 atoms, 72 k-points, spin-polarised) to 4.3 min (28 atoms, 192 k-points, spin-polarised) on 4 vCPUs, summing to 23 min.", "r²SCAN+U search for the lowest filling of the orbitals, 3 runs (14 atoms, 16 k-points, spin-polarised, light settings): 6 to 12 s each on 4 vCPUs, summing to 28 s.", "r²SCAN+U relaxation, 5 runs (spin-polarised): from 15 s (14 atoms, 5×5×5 k-mesh, 6 steps) to 3.0 min (28 atoms, 72 k-points, 8 steps) on 4 vCPUs, summing to 6.1 min.", "r²SCAN+U single point with band energies, 2 runs (14 atoms, 384 k-points, spin-polarised): 52 s (bands at 15 k-points) and 71 s (bands at 152 k-points) on 4 vCPUs (Intel Xeon).", "r²SCAN+U single point with band energies (14 atoms, 384 k-points, bands at 33 k-points, spin-polarised): 12 s on 16 vCPUs (AMD EPYC).", "Together these used 2.1 vCPU-hours."]}}